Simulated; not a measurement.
{"formula": "Li3ScF6", "space_group": "P-3c1", "property": "relaxed structure and formation energy", "method": {"name": "r²SCAN", "program": "dft", "known_error": "On oxides and halides in our tests, it missed measured formation enthalpies by 0.07 eV per atom and volumes by 1% on average. Its competing phases and elements may have used any of our builds. Put on one zero, their energies agreed within 0.13 meV per atom in nine of ten, but about one magnetic run in fifty ended in another state."}, "notes": ["A learned potential took the relaxation's first steps, and DFT finished it. No distortion of lower symmetry was looked for, except any that an order of spins or orbitals brings, so the crystal may be unstable against one.", "The hull is built from a list of measured and predicted phases of these elements, in the same method. Most of those were relaxed by a learned potential and then loosely by DFT, which in a few left the potential's cell as it was.", "In our tests the cohesive energies of 22 transition metals missed by 0.4 eV per atom on average, and a compound carries its elements' errors in proportion.", "A label such as Li1 counts that element's sites, in the structure's order.", "The formation energy is relative to bcc Li, hcp Sc (ferromagnetic in r²SCAN, unlike the real metal; the moments lower that metal by about 40 meV per Sc atom) and F₂ molecules.", "The gap of a halide in r²SCAN is typically 25 to 35% too narrow, by our tests."], "values": {"formation_energy_eV_per_atom": -3.602, "energy_above_hull_meV_per_atom": 9, "cohesive_energy_eV_per_atom": 5.01, "band_gap_eV": 7.55, "gap_is_direct": true, "least_direct_gap_eV": 7.55, "density_g_per_cm3": 2.89, "volume_Å3_per_atom": 10.32, "magnetic_order": "none", "dimensions_of_bonding": 3, "is_polar": false, "nearest_neighbours_Å": {"Li–F": 1.91, "Sc–F": 2.01}, "neighbours": {"Li1": "6 F (2 at 1.93, 2 at 1.95 and 2 at 2.16 Å) [LiF₆ octahedron, uneven bonds, angles 82 to 108°]", "Li2": "6 F at 1.91 to 2.38 Å [LiF₆ octahedron, uneven bonds, angles 77 to 106°]", "Sc1 and Sc2": "6 F at 2.01 to 2.03 Å [ScF₆ octahedron, angles 84 to 96°]", "F1 and F2": "3 Li at 1.91 to 2.16 Å and 1 Sc at 2.01 to 2.03 Å", "F3": "3 Li (1 at 1.91, 1 at 1.95 and 1 at 2.38 Å) and 1 Sc at 2.02 Å"}, "shortest_distances_of_other_pairs_Å": {"Li–Li": 2.7, "Li–Sc": 3.05}, "lowest_mixture_of_other_formulas": [{"formula": "LiScF4", "space_group": "I4_1/a", "share_of_atoms": 0.6, "formation_energy_eV_per_atom": -3.904, "structure_is_from": "the Materials Project"}, {"formula": "LiF", "space_group": "Fm-3m", "share_of_atoms": 0.4, "formation_energy_eV_per_atom": -3.171, "structure_is_from": "the Materials Project"}], "energy_above_that_mixture_meV_per_atom": 9}, "structure": {"cell": {"a": 8.728, "c": 9.386}, "sites": [["Li", "6f", 0.3037, 0, 0.25], ["Li", "12g", 0.0152, 0.3572, 0.5345], ["Sc", "2b", 0, 0, 0], ["Sc", "4d", "1/3", "2/3", 0.2599], ["F", "12g", 0.1099, 0.5395, 0.3794], ["F", "12g", 0.1092, 0.2286, 0.3907], ["F", "12g", 0.2145, 0.445, 0.1391]], "relaxed_in": "r²SCAN", "before_relaxation": {"source": "a calculated one from the Materials Project", "space_group": "P-3c1", "cell": {"a": 8.701, "c": 9.352}, "sites": [["Li", "6f", 0.3039, 0, 0.25], ["Li", "12g", 0.0149, 0.357, 0.533], ["Sc", "2b", 0, 0, 0], ["Sc", "4d", "1/3", "2/3", 0.259], ["F", "12g", 0.1085, 0.5388, 0.3791], ["F", "12g", 0.1103, 0.2298, 0.3899], ["F", "12g", 0.2132, 0.4439, 0.1371]]}}, "notes_on_the_results": {"notes": ["Through its 6 F, Li1 shares faces with 2 Li, edges with 2 Sc, and corners with 6 Li (Li–F–Li 126 to 132°) and 2 Sc. Through its 6 F, Li2 shares a face with 1 Li, edges with 3 Li and 1 Sc, and corners with 3 Li (Li–F–Li 126 to 132°) and 4 Sc. Through its 6 F, Sc1 shares edges with 6 Li, and corners with 6 Li. Through its 6 F, Sc2 shares edges with 3 Li, and corners with 12 Li.", "Learned potentials relaxed some other structures of this formula and put them higher, and DFT didn't calculate them, so one may still be lower. The nearest are in space groups P2_1/c and Fm-3m, and are estimated to lie about 35 and 265 meV per atom higher.", "The relaxed crystal is itself among the listed phases, one from the Materials Project, and the Materials Project or the COD lists a sample in its space group.", "No moments survive from a start with parallel spins.", "The band gap is direct, at Γ."]}, "run_times": {"relaxation_and_ground_state": ["The learned potential PET-MAD, first guess at the structure, which DFT may not use (60 atoms): 20 s on 4 vCPUs (AMD EPYC).", "r²SCAN single point, 2 runs (60 atoms): 11 s (18 k-points, spin-polarised) and 15 s (100 k-points) on 16 vCPUs (AMD EPYC).", "r²SCAN relaxation (60 atoms, 18 k-points, 5 steps): 14 s on 16 vCPUs (AMD EPYC).", "r²SCAN single point with band energies, 2 runs (60 atoms, 18 k-points): 9 s (bands at 4 k-points) and 24 s (bands at 50 k-points) on 16 vCPUs (AMD EPYC).", "Together these used 21 vCPU-minutes."]}}